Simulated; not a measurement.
{"formula": "NaIn2CrF6", "space_group": "Fm-3m", "property": "relaxed structure and formation energy", "method": {"name": "r²SCAN+U (U = 1 eV on Cr)", "program": "dft", "known_error": "On oxides and halides with a U in our tests, it missed measured formation enthalpies by 0.03 eV per atom and volumes by 1% on average. Its competing phases and elements may have used any of our builds. Put on one zero, their energies agreed within 0.13 meV per atom in nine of ten, but about one magnetic run in fifty ended in another state."}, "notes": ["A learned potential took the relaxation's first steps, and DFT finished it. No distortion of lower symmetry was looked for, except any that an order of spins or orbitals brings, so the crystal may be unstable against one.", "The hull is built from a list of measured and predicted phases of these elements, in the same method. Most of those were relaxed by a learned potential and then loosely by DFT, which in a few left the potential's cell as it was.", "The energies of the metals with a U, and of O₂, F₂ and Cl₂, each have a shift that is fitted to measured formation enthalpies.", "In our tests on fluorides of Cr and Co, the method favoured the metal's higher valence by about 0.2 eV per metal atom, which bears on the energy above the hull.", "The formation energy is relative to bcc Na, tetragonal In, Cr's fitted energy and F₂'s fitted energy.", "Our list of phases has no other structure of this formula, so none was compared.", "In our tests on five chlorides and bromides, the gap in r²SCAN with a U was up to 1.5 eV too narrow. We have tested no fluoride, whose gap may be several eV too narrow.", "r²SCAN+U can choose the wrong magnetic order, or give one to a crystal that really has none."], "caution": "Some of these results are doubtful; see the notes after them.", "structure": {"cell": {"a": 8.411}, "sites": [["Na", "4a", 0, 0, 0], ["In", "8c", 0.25, 0.25, 0.25], ["Cr", "4b", 0.5, 0.5, 0.5], ["F", "24e", 0.2716, 0, 0]], "relaxed_in": "r²SCAN+U (U = 1 eV on Cr)", "before_relaxation": {"source": "a calculated one from the Alexandria database", "space_group": "Fm-3m", "cell": {"a": 8.574}, "sites": [["Na", "4a", 0, 0, 0], ["In", "8c", 0.25, 0.25, 0.25], ["Cr", "4b", 0.5, 0.5, 0.5], ["F", "24e", 0.2715, 0, 0]]}}, "values": {"formation_energy_eV_per_atom": -2.564, "energy_above_hull_meV_per_atom": 35, "band_gap_eV": 2.81, "gap_is_direct": true, "least_direct_gap_eV": 2.81, "density_g_per_cm3": 4.67, "volume_Å3_per_atom": 14.88, "magnetic_order": "ferromagnetic", "kind_of_order_is_decided_in_this_method": false, "net_moment_μB_per_formula_unit": 3.0, "dimensions_of_bonding": 3, "is_polar": false, "nearest_neighbours_Å": {"Cr–F": 1.92, "Na–F": 2.28, "In–F": 2.98}, "neighbours": {"Na": "6 F at 2.28 Å [NaF₆ octahedron]", "In": "12 F at 2.98 Å [InF₁₂ cuboctahedron]", "Cr": "6 F at 1.92 Å [CrF₆ octahedron]", "F": "1 Cr at 1.92 Å, 1 Na at 2.28 Å and 4 In at 2.98 Å"}, "shortest_distances_of_other_pairs_Å": {"Na–In": 3.64, "In–Cr": 3.64}, "lowest_mixture_of_other_formulas": [{"formula": "NaCrF4", "space_group": "P2_1/c", "share_of_atoms": 0.6, "formation_energy_eV_per_atom": -3.074, "structure_is_from": "the Materials Project"}, {"formula": "InF2", "space_group": "C2/c", "share_of_atoms": 0.3, "formation_energy_eV_per_atom": -2.512, "structure_is_from": "Alexandria"}, {"formula": "In", "share_of_atoms": 0.1}], "energy_above_that_mixture_meV_per_atom": 35}, "notes_on_the_results": {"notes": ["Another state ties with parallel spins, which are shown by convention.", "The lowest orders that were compared lie within 1 meV per magnetic atom of each other, so in this method the crystal would order only below about 10 K, if at all, unless other pairs of spins couple more strongly.", "Through its 6 F, Na shares faces with 8 In, and corners with 6 Cr. Through its 12 F, In shares faces with 4 Na, 6 In and 4 Cr, and corners with 12 In. Through its 6 F, Cr shares faces with 8 In, and corners with 6 Na.", "The magnetic order is undecided, since the lowest states are too close to rank with confidence.", "The gap depends on the order: in r²SCAN+U and on the same k-points, another state, with opposed spins and no net moment, has a gap that is 0.19 eV wider.", "Occupations of the d shells' natural orbitals, out of 1 for each spin, with U = 1 eV on Cr: Cr, majority 0.98 × 3, 0.24 × 2 and minority 0.20 × 2, 0.09 × 3.", "The band gap is direct, at X. Both edges of the gap belong to the majority spin."]}, "run_times": {"relaxation_and_ground_state": ["The learned potential PET-OMat, first guess at the structure, which DFT may not use (10 atoms): 10 s on 4 vCPUs (AMD EPYC).", "r²SCAN+U single point, 4 runs (spin-polarised): from 8 s (10 atoms, 4×4×4 k-mesh, light settings) to 14 s (20 atoms, 32 k-points, light settings) on 4 vCPUs (Intel Xeon), summing to 46 s.", "r²SCAN+U relaxation (10 atoms, 4×4×4 k-mesh, spin-polarised, 6 steps): 20 s on 4 vCPUs (Intel Xeon).", "r²SCAN+U relaxation, 3 runs (spin-polarised, 2 steps): from 7 s (10 atoms, 432 k-points) to 16 s (20 atoms, 216 k-points) on 16 vCPUs, summing to 32 s.", "r²SCAN+U single point (10 atoms, 4×4×4 k-mesh, light settings): 7 s on 4 vCPUs (Intel Xeon).", "r²SCAN+U single point with band energies, 2 runs (10 atoms, 432 k-points, spin-polarised): 16 s (bands at 11 k-points) and 19 s (bands at 32 k-points) on 4 vCPUs (Intel Xeon).", "Together these used 16 vCPU-minutes."]}}